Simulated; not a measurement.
{"formula": "KTc(SO4)2", "space_group": "R-3", "property": "refractive index and optical absorption", "method": {"name": "r²SCAN by independent particles, moved to HSE06's gap, without excitons, local fields, phonons or spin–orbit coupling", "program": "dft", "known_error": "We have no test on magnets, and in our tests on 54 other crystals with direct gaps over 1.2 eV, it missed the refractive index measured below the gap by 3% on average."}, "notes": ["The onsets share the error of HSE06's gap. In our one test on a magnet of a 4d or 5d metal HSE06's gap was about 2 eV wider than the measured one, and in 44 magnetic insulators of 3d metals it missed by 0.7 eV on average.", "Coordinates of k are in the reciprocal axes of the conventional cell.", "The remaining notes are on the crystal's structure and ground state.", "r²SCAN can choose the wrong magnetic order, or give one to a crystal that really has none."], "caution": "Some of these results are doubtful; see the notes after them.", "structure": {"cell": {"a": 4.796, "c": 24.056}, "sites": [["K", "3a", 0, 0, 0], ["Tc", "3b", 0, 0, 0.5], ["S", "6c", 0, 0, 0.2397], ["O", "6c", 0, 0, 0.2999], ["O", "18f", 0.0175, 0.3016, 0.2188]], "relaxed_in": "r²SCAN", "starting_structure": "a calculated one from the Alexandria database"}, "values": {"refractive_index_at_long_wavelengths": 1.72, "electronic_permittivity": 2.96, "refractive_index_at_589_nm": 1.76, "refractive_index_at_589_nm_by_polarisation": {"across c": 1.77, "along c": 1.73}, "birefringence_at_long_wavelengths": 0.026, "birefringence_at_589_nm": 0.058, "abbe_number": null, "onset_of_direct_absorption_at_1_per_μm_eV": 2.46, "onset_above_band_gap_eV": 0.08, "onset_of_direct_absorption_at_10_per_μm_eV": 5.84, "direct_absorption_at_589_nm_per_μm": 0, "efficiency_of_an_ideal_solar_cell_0.5_μm_thick_by_direct_absorption_percent": 7.5}, "ground_state": {"method": "r²SCAN", "program": "dft", "energy_above_hull_meV_per_atom": 26, "magnetic_order": "ferromagnetic", "kind_of_order_is_decided_in_this_method": false}, "notes_on_the_results": {"notes": ["Every transition is moved up by 1.66 eV, which makes the least direct gap 2.39 eV, as in HSE06. That is also its band gap, to within 0.02 eV.", "The transition across r²SCAN's least direct gap, at the zone-boundary point k = (0, 0.5, 1), is forbidden or nearly so: its Kane energy 2|p|²/m is under 0.01 eV. No transition at that point up to 3.0 eV higher has a mean Kane energy of 1 eV.", "Some polarisation reaches 1 per μm at 2.41 eV, but from 2.96 to 4.14 eV none does, and only at 5.19 eV do they all. By axis, it is first reached at 2.43 eV across c and 4.64 eV along c. In between, the strongest absorption falls back to 0.00 per μm, at 3.12 eV.", "Up to 9 eV, the mean ε₂, smoothed by 0.1 eV, has 5 peaks, of which the lowest in energy and the most prominent are 0.30 at 2.7 eV, 0.41 at 4.7 eV, 1.7 at 6.2 eV and 2.1 at 7.5 eV.", "The mean index rises by 0.0486 from 656 to 486 nm, for an Abbe number of 15.6, which doesn't count, since the crystal absorbs at or near those wavelengths.", "Sunlight (AM1.5G) offers 7.7 mA/cm² above the band gap of 2.38 eV, of which a film 500 nm thick on a mirror, with no reflection at its front, absorbs 4.0. With only the radiative loss of a perfect absorber with that gap, a film's efficiency would be 7.5%. That is as uncertain as the absorption near the edge.", "The shift exceeds the gap that it corrects, so the strength of the absorption near the edge is uncertain. Where that absorption is strong, the index is uncertain too, even at long wavelengths. In a magnet one shift for all transitions is crude, and those within an ion's own shell, which colour many such crystals, are missing. Its magnetic order, with its orbitals, has less symmetry than the given structure, and so adds to any difference between polarisations. Domains, or warmth, would average that part out.", "The order of its spins splits polarisations that the given structure makes alike, so the spread of the onsets is unsure, and the birefringence may owe something to that order.", "A weaker band lies below the main absorption, and the onset at 1 per μm may be either's.", "The remaining notes are on the crystal's structure and ground state.", "The magnetic order is undecided, since the lowest states are too close to rank with confidence.", "A distortion to a lower symmetry strains the crystal by up to 0.6% and shifts atoms by up to 0.07 Å, which is averaged out in the structure that is given.", "Without a U, the gap in r²SCAN of a compound with moments on an open d shell can be several times too narrow."]}, "run_times": {"this_property": ["HSE06 single point with band energies (12 atoms, 60 k-points, bands at 7 k-points, spin-polarised): 55 s on 16 vCPUs (Intel Xeon).", "r²SCAN single point with independent-particle optics (12 atoms, 256 k-points, 84 bands, k·p interpolation between the k-points, spin-polarised): 79 s on 16 vCPUs (Intel Xeon).", "r²SCAN single point with independent-particle optics (12 atoms, 256 k-points, 1 k-point for the optics, 21 empty bands, spin-polarised): 55 s on 16 vCPUs (Intel Xeon).", "Together these used 50 vCPU-minutes."]}}